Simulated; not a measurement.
{"formula": "Cs2Sn(NH2)6", "space_group": "P-3", "property": "dielectric response", "method": {"name": "r²SCAN perturbation theory for the field, and r²SCAN+rVV10 finite displacements for the vibrations, at 0 K", "program": "dft"}, "notes": ["Harmonic stretches of bonds to H lie several per cent above the real ones.", "Any group that turns in the real crystal, and would add to the static permittivity, is held here in one orientation.", "The indices and the reflectance, at normal incidence, hold well below the gap and above the vibrations, and the polarisability is by Clausius and Mossotti's relation. A single permittivity is a mean over directions, and the single index and the reflectance follow from the mean electronic permittivity. The principal indices are listed lowest first, and the birefringence is their spread.", "Tensors have x along a and y in the plane of a and b, and a Born tensor is that of the atom at its site's listed position, with a row for each direction of the field. An element's sites are numbered in the structure's order.", "The listed frequencies are harmonic, at Γ and transverse, with each degenerate set given once. Stability away from Γ wasn't calculated.", "The values leave out spin–orbit coupling.", "The remaining notes are on the crystal's structure and ground state.", "The gap in r²SCAN+rVV10 is typically 20 to 30% too narrow, by our tests."], "values": {"static_permittivity": 6.28, "electronic_permittivity": 3.08, "ionic_permittivity": 3.21, "refractive_index": 1.75, "principal_refractive_indices": [1.716, 1.772, 1.772], "birefringence": 0.057, "reflectance_below_the_gap": 0.075, "electronic_polarisability_Å3_per_formula_unit": 22.2, "static_permittivity_tensor": [[6.57, 0, 0], [0, 6.57, 0], [0, 0, 5.71]], "electronic_permittivity_tensor": [[3.14, 0, 0], [0, 3.14, 0], [0, 0, 2.94]], "born_charges_e": [{"site": "Cs", "mean": 1.33, "tensor": [[1.4, -0.03, 0], [0.03, 1.4, 0], [0, 0, 1.19]]}, {"site": "Sn", "mean": 3.68, "tensor": [[3.62, -0.11, 0], [0.11, 3.62, 0], [0, 0, 3.81]]}, {"site": "N", "mean": -1.33, "tensor": [[-1.24, 0.24, -0.1], [0.17, -1.62, 0.19], [-0.08, 0.14, -1.15]]}, {"site": "H1", "mean": 0.13, "tensor": [[0.26, -0.04, 0.03], [-0.02, 0.18, -0.02], [0.05, 0.01, -0.06]]}, {"site": "H2", "mean": 0.15, "tensor": [[0.29, -0.02, 0.05], [-0.02, -0.01, -0.09], [0.05, -0.04, 0.18]]}], "infrared_active_frequencies_cm-1": [71, 89, 212, 224, 257, 260, 396, 415, 420, 524, 629, 690, 748, 780, 1535, 1577, 3415, 3416, 3509, 3511], "permittivity_that_each_adds": [0.4, 1.01, 0.34, 0.26, 0.23, 0.0, 0.06, 0.09, 0.49, 0.07, 0.23, 0.01, 0.01, 0.0, 0.0, 0.0, 0.0, 0.0, 0.0, 0.0], "other_optical_frequencies_cm-1": [40, 63, 154, 176, 280, 281, 353, 392, 455, 464, 614, 676, 726, 808, 1524, 1567, 3413, 3415, 3508, 3513], "highest_polar_longitudinal_frequency_cm-1": 3512}, "structure": {"cell": {"a": 6.869, "c": 5.554}, "sites": [["Cs", "2d", "1/3", "2/3", 0.2402], ["Sn", "1a", 0, 0, 0], ["N", "6g", 0.1071, 0.3028, 0.7824], ["H", "6g", 0.0682, 0.2584, 0.6064], ["H", "6g", 0.1269, 0.7226, 0.7853]], "relaxed_in": "r²SCAN+rVV10", "starting_structure": "a calculated one from the Materials Project"}, "ground_state": {"method": "r²SCAN+rVV10", "program": "dft", "energy_above_hull_meV_per_atom": 0, "magnetic_order": "none"}, "notes_on_the_results": {"notes": ["Of the 3.21 that the ions add to the mean permittivity, 1.01 comes from the vibration at 89 cm⁻¹ (kinetic energy 42% Cs, 40% Sn and 16% N), 0.49 from that at 420 cm⁻¹ (57% N, 30% H and 13% Sn) and 0.40 from that at 71 cm⁻¹ (44% Cs, 38% Sn and 16% N). The polar vibrations' mean frequency, weighted by what each adds and taken over inverse squares, is 118 cm⁻¹.", "The lowest optical vibration's kinetic energy is 99% Cs, and the highest one's 92% H.", "The structure's symmetry forbids piezoelectricity."], "on_the_method": {"known_error": "In our tests against measurements, in r²SCAN, electronic permittivities of main-group and closed-shell compounds were typically 4% too high (65 crystals), and static ones under 20 were 4% off (85, mostly measured at room temperature), but no tested crystal was molecular or hydrogen-bonded."}}, "run_times": {"this_property": ["r²SCAN+rVV10 finite-difference Γ-point phonons with their ground state (21 atoms, 4×4×4 k-mesh): 2.1 min on 16 vCPUs (AMD EPYC).", "r²SCAN DFPT permittivity and Born charges with their ground state (21 atoms, 4×4×4 k-mesh, further k-points of its own for the field's response): 15 s on 16 vCPUs (AMD EPYC).", "Together these used 38 vCPU-minutes."]}}